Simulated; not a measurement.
{"formula": "Gd2CuZnAs2O2", "space_group": "P-4m2", "property": "Bader charges", "method": {"name": "r²SCAN, with Bader's analysis of the density", "program": "our DFT code", "known_error": "In our tests on over 100 crystals, our DFT code's and VASP's mean charges of an element differed by 0.01 e in the median, and by about 0.3 e at most, in perchlorates, where our DFT code's match a calculation with all the electrons."}, "notes": ["A Bader charge is not an oxidation state: in a salt it's usually smaller, and in an alloy it also counts how the atoms share the space.", "Our own script averages the atoms' charges, and gives any maximum of the density on a bond between two like atoms of a non-metal or metalloid to those atoms.", "Electrons between the atoms, as in an electride, count as an atom's unless the density has a maximum there.", "The remaining notes are on the crystal's structure and ground state.", "r²SCAN can choose the wrong magnetic order in a metal."], "structure": {"cell": {"a": 3.895, "c": 9.033}, "sites": [["Gd", "2g", 0, 0.5, 0.3719], ["Cu", "1a", 0, 0, 0], ["Zn", "1b", 0.5, 0.5, 0], ["As", "2g", 0, 0.5, 0.8262], ["O", "1c", 0.5, 0.5, 0.5], ["O", "1d", 0, 0, 0.5]], "relaxed_in": "r²SCAN", "starting_structure": "a calculated one from the Open Quantum Materials Database"}, "values": {"mean_charges_e": {"Gd": 2.04, "Cu": 0.18, "Zn": 0.52, "As": -1.03, "O": -1.36}, "mean_basin_volumes_Å3": {"Gd": 15.8, "Cu": 14.0, "Zn": 13.3, "As": 26.6, "O": 12.5}}, "ground_state": {"method": "r²SCAN", "program": "our DFT code", "energy_above_hull_meV_per_atom": 0, "magnetic_order": "antiferromagnetic"}, "run_times": {"this_property": ["Our DFT code, r²SCAN single point with Bader charges (16 atoms, 384 k-points, spin-polarised): 3.4 min on 16 vCPUs (Intel Xeon)."]}}